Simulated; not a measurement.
{"formula": "MnNpBr5", "space_group": "C2/c", "property": "magnetic ground state among collinear orders", "method": {"name": "r²SCAN+U+rVV10 (U = 1.7 eV on Mn)", "program": "dft", "known_error": "On oxides and halides with a U in our tests, it told rightly whether a magnet has a net moment or is an antiferromagnet in 158 of 184, missed measured ordered moments by 0.3 μB on average, and gave an order to 10 of 11 that really have none."}, "notes": ["The moments are spins alone, and a site's is that within a sphere whose radius is about 0.4 of its atom's shortest bond.", "The values with spin–orbit coupling rest on a further run, with no atom moved and the spins started along c. All the others leave it out. A small change in an actinide's spin doesn't show that the coupling matters little.", "A partly filled 5f shell has several states in r²SCAN, and a calculation can end in one that is up to 0.1 eV per atom above the lowest, with another gap and another ranking of the magnetic orders.", "The moments on neptunium are the spins alone, without the orbital moment, which opposes the spin and is usually as large or larger. The real moments on neptunium, and their order, may be quite different, or they may vanish.", "r²SCAN puts the filled 5f levels of neptunium too high and the empty ones too low, so the real gap may be much wider than r²SCAN's, as it was by 1.5 to 2 eV in our tests of three dioxides."], "caution": "Some of these results are doubtful; see the notes after them.", "structure": {"cell": {"a": 10.86, "b": 9.477, "c": 11.061, "beta": 118.2}, "sites": [["Mn", "4e", 0, 0.1624, 0.25], ["Np", "4c", 0.25, 0.25, 0], ["Br", "4e", 0, 0.6867, 0.25], ["Br", "8f", 0.1184, 0.3336, 0.1627], ["Br", "8f", 0.169, 0.0445, 0.4704]], "relaxed_in": "r²SCAN+U+rVV10 (U = 1.7 eV on Mn)", "starting_structure": "a calculated one from the Alexandria database"}, "values": {"magnetic_order": "ferromagnetic", "kind_of_order_is_decided_in_this_method": false, "net_moment_μB_per_formula_unit": 9.0, "magnetisation_T": 0.42, "site_moments_μB": {"Mn": 4.44, "Np": 3.78}, "with_spin_orbit": {"sizes_of_spin_moments_μB": {"Mn": 4.44, "Np": 3.65}, "net_spin_moment_μB_per_formula_unit": 8.88}, "without_it_on_the_same_k_points": {"sizes_of_spin_moments_μB": {"Mn": 4.44, "Np": 3.78}, "net_spin_moment_μB_per_formula_unit": 9.0}, "list_of_orders": [{"order": "spins opposed in half of the Mn–Np pairs at 4.78 Å, none at 4.82 Å and none of the Np–Np pairs at 5.63 Å", "energy_meV_per_magnetic_atom": -18.1}, {"order": "spins opposed in all of the Mn–Np pairs at 4.78 Å, half at 4.82 Å and all of the Np–Np pairs at 5.63 Å", "energy_meV_per_magnetic_atom": -15.2}, {"order": "spins opposed in none of the Mn–Np pairs at 4.78 Å, half at 4.82 Å and all of the Np–Np pairs at 5.63 Å", "energy_meV_per_magnetic_atom": -10.0}, {"order": "parallel spins", "energy_meV_per_magnetic_atom": 0}, {"order": "Mn opposed to Np (spins opposed in all of the Mn–Np pairs at 4.78 Å, all at 4.82 Å and none of the Np–Np pairs at 5.63 Å)", "energy_meV_per_magnetic_atom": 29}]}, "ground_state": {"method": "r²SCAN+U+rVV10", "program": "dft", "energy_above_hull_meV_per_atom": 138}, "notes_on_the_results": {"notes": ["By their coarse meshes of k-points, the list's energies can be several meV off.", "The crystal's relaxation moved far from the starting structure.", "The magnetic order is undecided, since the lowest states are too close to rank with confidence. One of them has opposed spins and no net moment, and the values are for another. The pairs that Br bridges at over 140° are Np–Br–Np at 5.63 Å (156°).", "This is the lowest state found from 16 collinear starts. The list's distances and energies, per Mn or Np atom, are from rougher runs with fewer k-points, on the structure relaxed from parallel spins. With the two compared states relaxed and with the full k-points, the best other state lies 0.3 meV per Mn or Np atom higher. The list leaves out further states, from +0.7 up.", "The rougher runs and the final ones disagree by far more than their k-points explain, so they probably reached different fillings of the orbitals. So the differences from parallel spins in the list aren't couplings of the spins, and the order is in doubt."]}}